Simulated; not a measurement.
{"formula": "Ba2As2S5", "space_group": "Pca2_1", "property": "surface energy and band edges", "of": {"face": "(2 1 0)", "termination": "Ba (out of Ba4S2), with S at 0.55 Å, S (out of AsS3) at 0.80 Å, half a plane of S at 0.98 Å, AsS2 (out of AsS3) at 1.13 Å, AsS2 at 1.69 Å, Ba3S2 (out of Ba4S2) at 1.87 Å and As at 2.25 Å beneath it as cut"}, "method": {"name": "r²SCAN+rVV10 on a slab, with HSE06 for the band edges that are marked so", "program": "dft", "known_error": "In our tests on ten faces, ionisation energies were on average 0.4 eV off in HSE06 and 0.8 in r²SCAN, and up to 1.1 and 1.7 too low (MgO), and seven faces' affinities 0.3 and 0.4 eV off on average, and up to 0.9 and 1.2; the surface energy is untested."}, "notes": ["The cut isn't flat, but goes round some atoms.", "The slab is bare and stoichiometric. A learned potential (PET-OMat) chose its cut and starting positions, from which r²SCAN+rVV10 relaxed it, with its middle held. A reconstruction may have been missed.", "The remaining notes are on the crystal's structure and ground state.", "The gap in r²SCAN+rVV10 is typically 20 to 30% too narrow, by our tests."], "values": {"surface_energy_J_per_m2": 0.47, "ionisation_energy_eV": 4.75, "electron_affinity_eV": 3.23, "ionisation_energy_hse06_eV": 4.99, "electron_affinity_hse06_eV": 2.98, "gap_at_face_eV": 1.52, "tensile_surface_stress_averaged_over_directions_N_per_m": 0.1, "outer_atoms_move_out_from_slab_middle_A": {"Ba": -0.23}}, "structure": {"cell": {"a": 17.268, "b": 9.254, "c": 11.926}, "sites": [["Ba", "4a", 0.0734, 0.0032, 0], ["Ba", "4a", 0.0751, 0.5061, 0.0117], ["Ba", "4a", 0.1756, 0.5007, 0.346], ["Ba", "4a", 0.1777, 0.9878, 0.3533], ["As", "4a", 0.0062, 0.7211, 0.274], ["As", "4a", 0.1269, 0.1415, 0.66], ["As", "4a", 0.13, 0.7728, 0.7016], ["As", "4a", 0.2403, 0.2731, 0.0832], ["S", "4a", 0.0042, 0.5171, 0.7626], ["S", "4a", 0.0385, 0.9518, 0.7289], ["S", "4a", 0.052, 0.7482, 0.4505], ["S", "4a", 0.0734, 0.2093, 0.4968], ["S", "4a", 0.1168, 0.7615, 0.1789], ["S", "4a", 0.1317, 0.2359, 0.1785], ["S", "4a", 0.1811, 0.7553, 0.8738], ["S", "4a", 0.1968, 0.2462, 0.9045], ["S", "4a", 0.2124, 0.9464, 0.6192], ["S", "4a", 0.2427, 0.508, 0.5968]], "relaxed_in": "r²SCAN+rVV10", "starting_structure": "a measured one from the Crystallography Open Database", "slab": {"atoms": 216, "thickness_A": 18.9, "surface_cell": {"a": 11.93, "b": 25.31, "gamma": 90.0}}}, "ground_state": {"method": "r²SCAN+rVV10", "program": "dft", "energy_above_hull_meV_per_atom": 0, "magnetic_order": "none"}, "notes_on_the_results": {"notes": ["The cut breaks 11.9 Ba–S (3.13 to 3.68 Å) bonds per nm², besides 1.3 Ba–S (4.06 Å) contacts, for the two new faces together.", "Another cut of this face gives 0.54 J/m²."]}, "run_times": {"this_property": ["The learned potential PET-OMat, first guess at the structure, which DFT may not use (72 atoms): 16 s on 4 vCPUs (AMD EPYC).", "The learned potential PET-OMat, screening and relaxations of candidate slabs, 7 runs: from 8 s (at most 128 atoms) to 12 min (at most 200 atoms, 10 faces) on 16 vCPUs (AMD EPYC), summing to 21 min.", "r²SCAN+rVV10 relaxation in a fixed cell, 8 runs (cell with vacuum): from 1.8 min (72 atoms, 4 k-points, 8 steps) to 6.8 min (216 atoms, 2 k-points, 7 steps) on 16 vCPUs (Intel Xeon), summing to 35 min.", "r²SCAN+rVV10 single point, 20 runs: from 21 s (72 atoms, 9 k-points) to 6.4 min (216 atoms, 3 k-points, cell with vacuum) on 16 vCPUs, summing to 51 min.", "r²SCAN+rVV10 single point (216 atoms, 18 k-points, cell with vacuum): 18 min on 32 vCPUs (Intel Xeon).", "r²SCAN+rVV10 single point with band energies, 6 runs: from 27 s (72 atoms, 4 k-points, bands at 1 k-point) to 23 min (216 atoms, 2 k-points, bands at 9 k-points, cell with vacuum) on 16 vCPUs (Intel Xeon), summing to 60 min.", "HSE06 single point with band energies (72 atoms, 4 k-points, bands at 3 k-points): 2.7 min on 32 vCPUs (AMD EPYC).", "HSE06 single point, 4 runs (cell with vacuum): from 6.0 min (72 atoms, 4 k-points) to 15 min (144 atoms, 2 k-points) on 16 vCPUs (Intel Xeon), summing to 43 min.", "Together these used 67 vCPU-hours.", "These runs were for 7 cuts of its faces together."]}}